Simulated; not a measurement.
{"formula": "V2Ni3Pd2", "space_group": "C2/m", "property": "altermagnetism and spin splitting", "method": {"name": "r²SCAN", "program": "dft", "known_error": "Its classing of a given order agreed with a second analysis for all 137 antiferromagnets in our tests, so it is as sure as the calculated order and structure."}, "notes": ["The remaining notes are on the crystal's structure and ground state.", "r²SCAN can give a metal moments that are too large, or that the real one lacks, and can choose the wrong order."], "structure": {"cell": {"a": 8.317, "b": 3.61, "c": 5.826, "beta": 97.07}, "sites": [["V", "4i", 0.4283, 0, 0.293], ["Ni", "2a", 0, 0, 0], ["Ni", "4i", 0.1338, 0, 0.429], ["Pd", "4i", 0.289, 0, 0.847]], "relaxed_in": "r²SCAN", "starting_structure": "a calculated one from the Alexandria database"}, "values": {"is_altermagnet": false, "largest_spin_moment_within_a_sphere_μB": 0.76}, "ground_state": {"method": "r²SCAN", "program": "dft", "energy_above_hull_meV_per_atom": 71, "magnetic_order": "antiferromagnetic"}, "notes_on_the_results": {"notes": ["In the calculated order, spins are parallel out to 2.56 Å, and opposed in all of the V–V pairs at 3.61 Å and in all at 3.75 Å. The real crystal's pattern can be another.", "It isn't an altermagnet, since a translation takes one spin's atoms to the other's, which makes the two spins' bands the same at every k-point. None of the orders that were searched is one."]}}